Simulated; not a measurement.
{"formula": "Sr2SeAt2", "space_group": "P-3m1", "property": "spin–orbit splittings at the band edges", "method": {"name": "r²SCAN with spin–orbit coupling", "program": "dft", "known_error": "In our tests on 11 semiconductors with no atom heavier than tellurium, r²SCAN's split-off energies were typically 5% under the measured ones (in Carrier and Wei, arXiv:cond-mat/0403409), while its gaps are usually too narrow, and its spin splittings have had only one test against measurement (Sakano et al., arXiv:1205.3005)."}, "notes": ["The bands, and so the gap, were made self-consistent with spin–orbit coupling, with no atom moved.", "The crystal has an inversion, which with time reversal keeps every level twofold, so no band's spins are split.", "The remaining notes are on the crystal's structure and ground state.", "Nearly all the compounds of At from which the hull is built are copies of like elements' compounds, so a missing competing phase is likelier than usual.", "Spin–orbit coupling, left out unless a result names it, is strong in At. In our r²SCAN tests it raised four astatides' formation energies by 0.2 eV per At atom, lowered KAtF₄'s by as much, and narrowed the astatides' gaps by up to 0.9 eV.", "The gap in r²SCAN+rVV10 is typically 20 to 30% too narrow, by our tests.", "With spin–orbit coupling a gap in r²SCAN+rVV10 is usually too narrow, so it needn't be nearer the real one than the gap without."], "structure": {"cell": {"a": 4.58, "c": 11.039}, "sites": [["Sr", "2d", "1/3", "2/3", 0.1585], ["Se", "1a", 0, 0, 0], ["At", "2d", "1/3", "2/3", 0.6571]], "relaxed_in": "r²SCAN+rVV10", "starting_structure": "a guess, made by putting other elements into another crystal's structure, with its cell estimated from like compounds, by learned potentials and a fit to DFT's volumes"}, "values": {"r²SCAN_gap_without_the_coupling_eV": 2.99, "r²SCAN_gap_with_the_coupling_eV": 2.19, "valence_top_at": "Γ", "conduction_bottom_at": "M", "valence_spin_splitting_meV": 0, "valence_spin_splitting_coefficient_α_eV_Å": 0, "conduction_spin_splitting_meV": 0, "conduction_spin_splitting_coefficient_α_eV_Å": 0}, "ground_state": {"method": "r²SCAN+rVV10", "program": "dft", "energy_above_hull_meV_per_atom": 20, "magnetic_order": "none"}, "notes_on_the_results": {"notes": ["Without the coupling, the valence edge at Γ has three levels within 23 meV. With it, the second pair of levels there lies 122 meV lower than the first, and the third 372 meV lower. The closest fit to one threefold level has a split-off energy of 310 meV. That doesn't count as a value, since the fit misses one of the levels by 54 meV.", "Without the coupling, the conduction edge isn't a threefold level that lies clear of the other bands, so it gets no split-off energy."]}, "run_times": {"this_property": ["r²SCAN single point, 2 runs (5 atoms): 7 s (50 k-points) and 14 s (243 k-points) on 4 vCPUs (Intel Xeon).", "r²SCAN single point with band energies, 3 runs (5 atoms, 50 k-points): from 6 s (bands at 11 k-points) to 15 s (bands at 52 k-points) on 4 vCPUs (Intel Xeon), summing to 30 s.", "r²SCAN+SOC single point with band energies (5 atoms, 50 k-points, with a search for the band edges over many further k-points): 85 s on 16 vCPUs (Intel Xeon).", "Together these used 26 vCPU-minutes."]}}